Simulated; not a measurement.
{"material": "Pd₃B on Ge(110)", "family": "metallic compounds on silicon and germanium", "design": {"semiconductor": "Ge", "face": "(110)", "contact": "Pd3B"}, "name": "Pd₃B on Ge(110)", "semiconductor": "Ge", "semiconductor_face": "(110)", "contact": "Pd3B", "contact_structure": "relaxed from COD 1511295", "contact_space_group": "Pnma", "spin": "none, so any magnetic order is left out", "terminating_element": null, "segregated_element": null, "method": "Periodic cells of alternating semiconductor and contact, each with two interfaces and its own orientation of the contact, which takes the strain. The learned potential PET-MAD chose each cell's endings and arrangement. Our DFT code then relaxed all but the semiconductor's middle in r²SCAN (PAW, 480 eV). A barrier joins r²SCAN's Fermi level to the bulk's HSE06 band edges through the electrostatic potential in that middle, with spin–orbit coupling in the valence edge. It and the interface energy are means of the cell's two interfaces. The interface energy is against the bulk semiconductor and the strained contact, whose strain energy is the learned potential's, at the chemical potentials given, which are in the middle of any range that is left free, and against the pure element for any added atoms. That with no reservoir has each cell at the potentials that favour it least, of those that the two crystals allow. A relaxation has settled once its forces are under 0.12 eV/Å and the next step promises under 0.03 eV, or once they are under 0.35 eV/Å and two steps have gained under 0.03 eV.", "check_against_measurements": {"summary": "This method failed its comparison with measurements on such contacts. Against published barriers of 12 compound contacts on Si and Ge, half of them sputtered nitrides and most with one reading, it was 0.30 eV off (root mean square). The difference between two contacts was 0.36 eV off, which is worse than the 0.26 eV of predicting none, and had the right sign in only 7 of 18 pairs that differ by 0.2 eV or more. Three of the nitrides, including the worst miss, had an amorphous layer at the interface, which the calculation lacks, but it fails without them too. SiGe and interface energies are unchecked. So these values are this method's, and aren't known to be a real contact's.", "properties": {}}, "known_limit": "In the comparison with measurements, six of the seven contacts on Ge whose electron barriers were calculated under 0.35 eV measure 0.49 to 0.60 eV. So a low calculated electron barrier on Ge, or a high one for holes, is probably not a real contact's.", "notes": ["every interface is clean and at 0 K; the search lets the outer 3 to 4 Å of each crystal mix, which for a reactive metal can take up most or all of the contact, as that may be only 11 Å thick", "the search is short and can miss the lowest arrangement, and the barriers have no image lowering or band bending", "the k-mesh is shifted to leave out the zone's centre, so states at a band's very edge aren't sampled; a negative barrier means that the Fermi level lies in the band, and its size is rough", "VASP supplied the band edges' small steps from the k-mesh to the true extrema, and the spin–orbit shift"], "caution": "Some of these results are doubtful; see the notes after them.", "electron_barrier_eV": 0.66, "hole_barrier_eV": -0.01, "hse06_band_gap_eV": 0.65, "interface_energy_J_per_m2": -0.21, "interface_energy_with_no_reservoir_J_per_m2": 0.11, "values_are": "means over the cells", "cells_without_a_result": 0, "barrier_standard_error_eV": 0.14, "barrier_standard_error_is": "from the 0.14 eV by which such a contact's cells usually scatter", "chemical_potentials_against_the_elements_eV": {"Ge": 0.0, "Pd": -0.18, "B": -0.55}, "cells": [{"contact_face": "(001)", "contact_strains_percent": [5.2, 3.5], "area_angstrom2": 45.6, "formula": "B10Ge52Pd40", "electron_barrier_eV": 0.66, "hole_barrier_eV": -0.01, "interface_energy_J_per_m2": -0.21, "k_mesh": [6, 4, 1], "largest_force_eV_per_angstrom": 0.058, "relaxation_settled": true, "thickest_mixed_layer_angstrom": 2.7, "contact_atoms": 50, "contact_atoms_over_3.6_angstrom_from_the_semiconductors": 25, "structure_from_the_learned_potential": {"lattice_angstrom": [[0.0, 5.676, 0.0], [-8.027, 0.0, 0.0], [1.217, 1.57, 40.377]], "species": ["Pd", "Pd", "Pd", "B", "B", "Pd", "Pd", "Pd", "Pd", "Pd", "Pd", "Ge", "Ge", "Ge", "Ge", "Pd", "Pd", "Ge", "Ge", "Ge", "Ge", "Ge", "Ge", "Ge", "Ge", "Ge", "Ge", "Ge", "Ge", "Ge", "Ge", "Ge", "Ge", "Ge", "Ge", "Ge", "Ge", "Ge", "Ge", "Ge", "Ge", "Ge", "Ge", "Ge", "Ge", "Ge", "Ge", "Ge", "Ge", "Ge", "Ge", "Ge", "Ge", "Ge", "Ge", "Ge", "Ge", "Ge", "Ge", "Ge", "Ge", "Pd", "Ge", "Ge", "Pd", "Pd", "Pd", "Pd", "Pd", "Pd", "Pd", "Ge", "Ge", "B", "Pd", "Pd", "Pd", "B", "Pd", "Pd", "Pd", "B", "B", "Pd", "Pd", "Pd", "Pd", "Pd", "Pd", "B", "B", "Pd", "Pd", "Pd", "Pd", "Pd", "Pd", "B", "B", "Pd", "Pd", "Pd"], "cartesian_positions_angstrom": [[-2.603, 2.382, -16.383], [-7.9, 2.489, -16.334], [-5.105, 0.741, -16.294], [-1.332, 4.094, -15.922], [-4.708, 2.678, -15.507], [-1.382, 6.019, -14.722], [-6.286, 3.791, -14.494], [-3.605, 4.39, -14.852], [-3.786, 1.708, -13.87], [-1.064, 3.244, -13.842], [-6.794, 1.02, -14.121], [-4.987, 5.436, -13.157], [-8.236, 5.302, -12.67], [-2.589, 2.678, -11.972], [-7.122, 2.659, -12.383], [-2.686, 5.176, -12.162], [-4.934, 3.537, -11.596], [0.104, 5.78, -10.184], [-2.037, 1.326, -10.005], [-5.885, 1.594, -10.122], [-4.088, 5.521, -10.058], [0.011, 4.289, -8.12], [-6.034, 2.835, -8.012], [-2.006, 2.837, -8.038], [-4.028, 4.224, -7.985], [-6.02, 1.419, -6.02], [-2.007, 1.419, -6.02], [-4.013, 0.0, -6.02], [0.0, 0.0, -6.02], [-4.013, 4.257, -4.013], [0.0, 4.257, -4.013], [-2.007, 2.838, -4.013], [-6.02, 2.838, -4.013], [-2.007, 1.419, -2.007], [-6.02, 1.419, -2.007], [0.0, 0.0, -2.007], [-4.013, 0.0, -2.007], [0.0, 4.257, 0.0], [-4.013, 4.257, 0.0], [-6.02, 2.838, 0.0], [-2.007, 2.838, 0.0], [-6.02, 1.419, 2.007], [-2.007, 1.419, 2.007], [-4.013, 0.0, 2.007], [0.0, 0.0, 2.007], [-4.013, 4.257, 4.013], [0.0, 4.257, 4.013], [-2.007, 2.838, 4.013], [-6.02, 2.838, 4.013], [-2.007, 1.419, 6.02], [-6.02, 1.419, 6.02], [0.0, 0.0, 6.02], [-4.013, 0.0, 6.02], [-1.994, 2.89, 7.989], [-4.035, 4.246, 8.034], [-8.017, 4.29, 8.054], [-6.044, 2.81, 8.064], [-3.977, 0.12, 9.949], [-1.996, 1.632, 10.085], [-8.034, 0.01, 10.096], [-6.03, 1.448, 10.13], [-1.935, -0.032, 11.921], [-7.995, 3.993, 12.094], [-4.182, 4.546, 12.118], [-5.824, 2.722, 12.156], [-2.235, 2.853, 12.22], [-7.997, 1.341, 13.455], [-4.056, 0.93, 13.688], [-6.35, 4.816, 13.877], [-1.042, 4.469, 14.394], [-3.836, 3.81, 14.52], [-2.028, 2.068, 14.616], [-5.974, 2.325, 14.625], [-7.612, 0.104, 15.264], [-8.017, 2.043, 16.21], [-5.483, 0.369, 16.246], [-2.576, 0.359, 16.328], [-4.015, 4.575, 16.499], [-2.576, 3.118, 16.94], [-5.42, 3.13, 16.925], [-7.998, 4.808, 17.029], [-3.998, 1.548, 17.557], [-8.014, 2.796, 18.28], [-4.054, 5.259, 18.578], [-1.393, 1.208, 18.679], [-6.623, 1.2, 18.634], [-6.607, 4.037, 19.326], [-1.393, 4.05, 19.302], [-4.051, 2.437, 19.411], [-8.0, -0.028, 19.763], [-4.103, 4.445, 20.645], [-7.981, 2.01, 20.908], [-2.665, 0.354, 20.957], [-5.492, 0.378, 21.015], [-5.456, 3.173, 21.737], [-2.63, 3.21, 21.629], [-8.047, 4.83, 21.708], [-4.017, 1.61, 22.048], [-7.878, 2.768, 22.853], [-4.07, 5.255, 23.201], [-1.31, 1.205, 23.193], [-6.541, 1.18, 23.55]]}, "structure_relaxed_in_r2scan": {"lattice_angstrom": [[0.0, 5.676, 0.0], [-8.027, 0.0, 0.0], [1.245, 1.537, 40.34]], "species": ["Pd", "Pd", "Pd", "B", "B", "Pd", "Pd", "Pd", "Pd", "Pd", "Pd", "Ge", "Ge", "Ge", "Ge", "Pd", "Pd", "Ge", "Ge", "Ge", "Ge", "Ge", "Ge", "Ge", "Ge", "Ge", "Ge", "Ge", "Ge", "Ge", "Ge", "Ge", "Ge", "Ge", "Ge", "Ge", "Ge", "Ge", "Ge", "Ge", "Ge", "Ge", "Ge", "Ge", "Ge", "Ge", "Ge", "Ge", "Ge", "Ge", "Ge", "Ge", "Ge", "Ge", "Ge", "Ge", "Ge", "Ge", "Ge", "Ge", "Ge", "Pd", "Ge", "Ge", "Pd", "Pd", "Pd", "Pd", "Pd", "Pd", "Pd", "Ge", "Ge", "B", "Pd", "Pd", "Pd", "B", "Pd", "Pd", "Pd", "B", "B", "Pd", "Pd", "Pd", "Pd", "Pd", "Pd", "B", "B", "Pd", "Pd", "Pd", "Pd", "Pd", "Pd", "B", "B", "Pd", "Pd", "Pd"], "cartesian_positions_angstrom": [[-2.594, 2.417, -16.383], [-7.874, 2.524, -16.337], [-5.13, 0.782, -16.317], [-1.302, 4.112, -15.945], [-4.752, 2.71, -15.513], [-1.39, 6.034, -14.707], [-6.298, 3.771, -14.408], [-3.664, 4.428, -14.902], [-3.812, 1.735, -13.904], [-1.115, 3.264, -13.882], [-6.821, 1.004, -14.133], [-4.994, 5.457, -13.153], [-8.234, 5.267, -12.65], [-2.619, 2.636, -11.955], [-7.197, 2.615, -12.339], [-2.709, 5.144, -12.197], [-4.987, 3.511, -11.614], [0.13, 5.784, -10.178], [-2.025, 1.327, -9.96], [-5.83, 1.581, -10.125], [-4.058, 5.49, -10.066], [0.031, 4.298, -8.113], [-6.022, 2.824, -8.016], [-1.987, 2.846, -8.022], [-4.016, 4.216, -7.984], [-6.02, 1.419, -6.02], [-2.007, 1.419, -6.02], [-4.013, 0.0, -6.02], [0.0, 0.0, -6.02], [-4.013, 4.257, -4.013], [0.0, 4.257, -4.013], [-2.007, 2.838, -4.013], [-6.02, 2.838, -4.013], [-2.007, 1.419, -2.007], [-6.02, 1.419, -2.007], [0.0, 0.0, -2.007], [-4.013, 0.0, -2.007], [0.0, 4.257, 0.0], [-4.013, 4.257, 0.0], [-6.02, 2.838, 0.0], [-2.007, 2.838, 0.0], [-6.02, 1.419, 2.007], [-2.007, 1.419, 2.007], [-4.013, 0.0, 2.007], [0.0, 0.0, 2.007], [-4.013, 4.257, 4.013], [0.0, 4.257, 4.013], [-2.007, 2.838, 4.013], [-6.02, 2.838, 4.013], [-2.007, 1.419, 6.02], [-6.02, 1.419, 6.02], [0.0, 0.0, 6.02], [-4.013, 0.0, 6.02], [-1.987, 2.893, 7.982], [-4.024, 4.247, 8.033], [-8.005, 4.283, 8.048], [-6.031, 2.809, 8.056], [-3.98, 0.122, 9.934], [-1.969, 1.634, 10.089], [-8.02, 0.027, 10.067], [-6.022, 1.489, 10.152], [-1.945, -0.011, 11.951], [-7.989, 3.985, 12.047], [-4.133, 4.488, 12.075], [-5.832, 2.751, 12.193], [-2.194, 2.869, 12.216], [-8.023, 1.355, 13.468], [-4.055, 0.91, 13.689], [-6.415, 4.826, 13.912], [-1.092, 4.472, 14.403], [-3.89, 3.819, 14.489], [-2.063, 2.087, 14.616], [-5.966, 2.241, 14.616], [-7.672, 0.118, 15.269], [-8.033, 2.042, 16.23], [-5.485, 0.363, 16.278], [-2.605, 0.378, 16.339], [-4.016, 4.559, 16.515], [-2.597, 3.118, 16.936], [-5.442, 3.119, 16.896], [-8.017, 4.855, 17.034], [-4.051, 1.514, 17.566], [-8.013, 2.79, 18.309], [-4.037, 5.238, 18.605], [-1.394, 1.212, 18.677], [-6.613, 1.221, 18.651], [-6.621, 4.056, 19.298], [-1.386, 4.054, 19.29], [-4.038, 2.442, 19.387], [-8.005, -0.012, 19.767], [-4.095, 4.472, 20.695], [-8.003, 2.019, 20.895], [-2.643, 0.383, 20.957], [-5.494, 0.386, 20.997], [-5.466, 3.161, 21.684], [-2.631, 3.221, 21.609], [-8.023, 4.84, 21.696], [-4.029, 1.605, 22.01], [-7.84, 2.779, 22.845], [-4.061, 5.228, 23.147], [-1.273, 1.22, 23.18], [-6.52, 1.174, 23.526]]}}], "notes_on_the_results": {"notes": ["at hole barriers under 0.02 eV the Fermi level is inside r²SCAN's own valence band, whose holes may hold the barrier up", "in its cell the two crystals have mixed, so the interface isn't abrupt: the barrier there is that of the mixed layer found, and not of the contact's own crystal and face, and the interface energy includes the heat of that reaction, as far as this thin cell and short search let it go", "the search could add or remove atoms at the chemical potentials given, as if from a reservoir, and the interface energy includes what that gained; had the two crystals been their only source, with pure elements left over, the same cells would give 0.11 J/m², or less if those elements reacted in turn"]}, "run_times": ["structure search with the learned potential PET-MAD (102 atoms): 808 s on 16 vCPUs (AMD EPYC).", "r²SCAN relaxation in our DFT code (102 atoms): 91 s on 16 vCPUs (AMD EPYC).", "r²SCAN single point in our DFT code (102 atoms): 597 s on 16 vCPUs (AMD EPYC)."]}